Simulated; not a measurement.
{"formula": "TlFe2S3", "space_group": "P2_1/m", "property": "relaxed structure and formation energy", "method": {"name": "r²SCAN", "program": "our DFT code", "known_error": "On compounds other than oxides and halides in our tests, it missed measured formation enthalpies by 0.06 eV per atom and volumes by 1.6% on average. Its competing phases and elements may have used any of our builds. Put on one zero, their energies agreed within 0.13 meV per atom in nine of ten, but about one magnetic run in fifty ended in another state."}, "notes": ["A learned potential took the relaxation's first steps, and DFT finished it. No distortion of lower symmetry was looked for, except any that an order of spins or orbitals brings, so the crystal may be unstable against one.", "The values with spin–orbit coupling rest on a further run, with no atom moved and the spins started along c. All the others leave it out. In our tests on six compounds, our DFT code and VASP differed by 0.01 eV per atom on average in the coupling's effect on the formation energy.", "The hull is built from a list of measured and predicted phases of these elements, in the same method. Most of those were relaxed by a learned potential and then loosely by DFT, which in a few left the potential's cell as it was.", "In our tests the cohesive energies of 22 transition metals missed by 0.4 eV per atom on average, and a compound carries its elements' errors in proportion.", "Without spin–orbit coupling, which lowers free atoms of Tl, Pb, Bi and Po, the cohesive energy is too high.", "A label such as S1 counts that element's sites, in the structure's order.", "Its gap is called direct or indirect in the zone of the magnetic cell, which is twice as large as the crystal's primitive cell and folds its bands.", "r²SCAN can choose the wrong magnetic order, or give one to a crystal that really has none."], "caution": "Some of these results are doubtful; see the notes after them.", "values": {"formation_energy_eV_per_atom": -0.591, "energy_above_hull_meV_per_atom": 0, "cohesive_energy_eV_per_atom": 3.97, "band_gap_eV": 1.19, "gap_is_direct": false, "least_direct_gap_eV": 1.24, "density_g_per_cm3": 4.94, "volume_Å3_per_atom": 23.08, "magnetic_order": "antiferromagnetic", "kind_of_order_is_decided_in_this_method": true, "net_moment_μB_per_formula_unit": 0.0, "formation_energy_with_spin_orbit_eV_per_atom": -0.562, "band_gap_with_spin_orbit_eV": 1.15, "dimensions_of_bonding": 3, "is_polar": false, "nearest_neighbours_Å": {"Fe–S": 2.21, "Tl–S": 3.24}, "neighbours": {"Tl": "8 S at 3.24 to 3.72 Å [2 more S at 3.95 to 3.98 Å]", "Fe": "4 S (2 at 2.21 and 2 at 2.31 Å) and 3 Fe (1 at 2.65, 1 at 2.73 and 1 at 2.74 Å) [FeS₄ tetrahedron, angles 105 to 114°]", "S1": "2 Fe at 2.21 Å (77° apart) and 3 Tl (1 at 3.32 and 2 at 3.44 Å)", "S2": "4 Fe at 2.31 Å and 2 Tl at 3.72 Å", "S3": "2 Fe at 2.21 Å (76° apart) and 3 Tl (1 at 3.24 and 2 at 3.43 Å)"}, "shortest_distances_of_other_pairs_Å": {"Tl–Fe": 3.79}, "lowest_mixture_of_other_formulas": [{"formula": "TlFeS2", "space_group": "C2/m", "share_of_atoms": 0.667, "formation_energy_eV_per_atom": -0.58, "structure_is_from": "the Materials Project"}, {"formula": "FeS", "space_group": "P4/nmm", "share_of_atoms": 0.333, "formation_energy_eV_per_atom": -0.55, "structure_is_from": "the Materials Project"}], "energy_above_that_mixture_meV_per_atom": -21}, "measured": ["The calculation began from the structure of COD 9013499 (Acta Chimica Slovenica 55, 801, 2008).", "Measured on TlFe2S3 (picotpaulite): density 5.2 g/cm³ (calculated from X-ray cell).", "Measured on TlFe2S3 (picotpaulite): density 5.23 g/cm³.", "Measured on TlFe2S3 (Cmcm): volume 22.03 Å³/atom (diffraction)."], "structure": {"cell": {"a": 7.185, "b": 5.47, "c": 7.228, "beta": 102.86}, "sites": [["Tl", "2e", 0.1711, 0.25, 0.3473], ["Fe", "4f", 0.364, 0.5001, 0.8424], ["S", "2e", 0.1162, 0.25, 0.7911], ["S", "2e", 0.6298, 0.25, 0.8993], ["S", "2e", 0.6311, 0.25, 0.3967]], "relaxed_in": "r²SCAN", "before_relaxation": {"source": "a measured one from the Crystallography Open Database", "space_group": "Cmcm", "cell": {"a": 9.083, "b": 10.754, "c": 5.412}, "sites": [["Tl", "4c", 0, 0.1609, 0.25], ["Fe", "8e", 0.3518, 0, 0], ["S", "4c", 0, 0.6212, 0.25], ["S", "8g", 0.2191, 0.8827, 0.25]]}}, "notes_on_the_results": {"notes": ["The crystal's relaxation began in space group Cmcm with 12 atoms in the primitive cell, and didn't keep that symmetry.", "Through its 8 S, Tl shares faces with 2 Tl, edges with 4 Tl and 4 Fe, and corners with 12 Fe. Through its 4 S, Fe shares edges with 2 Tl and 3 Fe, and corners with 6 Tl and 2 Fe (Fe–S–Fe 111°).", "The formation energy is relative to hcp Tl, ferromagnetic bcc Fe and orthorhombic S₈.", "No other structure of this formula was found to lie lower.", "Without a U, the gap in r²SCAN of a compound with moments on an open d shell can be several times too narrow."]}, "run_times": {"relaxation_and_ground_state": ["Our DFT code, r²SCAN single point, 2 runs (12 atoms): 10 s (180 k-points, light settings) and 16 s (48 k-points, spin-polarised) on 4 vCPUs (AMD EPYC).", "Our DFT code, r²SCAN single point, 32 runs (spin-polarised, light settings): from 8 s (12 atoms, 144 k-points) to 21 s (24 atoms, 90 k-points) on 16 vCPUs (AMD EPYC), summing to 6.8 min.", "Our DFT code, r²SCAN relaxation, 11 runs: from 10 s (12 atoms, 48 k-points, spin-polarised, 8 steps) to 54 s (24 atoms, 80 k-points, spin-polarised, 9 steps) on 16 vCPUs (AMD EPYC), summing to 5.2 min.", "Our DFT code, r²SCAN single point, 3 runs (spin-polarised, light settings): from 14 s (12 atoms, 180 k-points) to 29 s (24 atoms, 90 k-points) on 16 vCPUs (AMD EPYC), summing to 61 s.", "Our DFT code, r²SCAN single point with band energies, 4 runs (24 atoms, spin-polarised): from 14 s (12 k-points, bands at 13 k-points) to 45 s (80 k-points, bands at 56 k-points) on 16 vCPUs (AMD EPYC), summing to 1.9 min.", "Our DFT code, r²SCAN+SOC single point with band energies (24 atoms, 12 k-points, bands at 13 k-points): 2.7 min on 16 vCPUs (AMD EPYC).", "Together these used 4.8 vCPU-hours."]}}